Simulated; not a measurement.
{"formula": "La6AsSe5", "space_group": "C2/m", "property": "electric field gradients and quadrupole couplings", "method": {"name": "r²SCAN+rVV10", "program": "dft", "known_error": "In our tests on 74 crystals, 83 quadrupole couplings of various elements lay typically 10% from the measured ones, and within 25% four times in five, though small ones can be far off."}, "notes": ["The gradients are for atoms at rest. Vzz is the tensor's principal value of largest size. A coupling is the size of eQVzz/h, for the isotope's tabulated quadrupole moment Q (Stone, IAEA, INDC(NDS)-0833, 2021). A site's number counts its element's sites in the structure's order."], "caution": "Some of these results are doubtful; see the notes after them.", "structure": {"cell": {"a": 7.462, "b": 12.934, "c": 7.473, "beta": 109.48}, "sites": [["La", "4i", 0.2466, 0, 0.7533], ["La", "8j", 0.2465, 0.1643, 0.2465], ["As", "2a", 0, 0, 0], ["Se", "2d", 0, 0.5, 0.5], ["Se", "4g", 0, 0.3333, 0], ["Se", "4h", 0, 0.1676, 0.5]], "relaxed_in": "r²SCAN+rVV10", "starting_structure": "a calculated one from the Alexandria database"}, "values": {"sites": {"La1": {"Vzz_1e21_V_per_m2": -3.4, "asymmetry": 0.01, "isotope": "139La", "quadrupole_coupling_size_MHz": 16.9, "highest_NQR_line_MHz": 3.63}, "La2": {"Vzz_1e21_V_per_m2": -3.42, "asymmetry": 0.03, "isotope": "139La", "quadrupole_coupling_size_MHz": 17.0, "highest_NQR_line_MHz": 3.65}, "As": {"Vzz_1e21_V_per_m2": 0.16, "asymmetry": 0.57, "Vzz_axis": "at 13° to its shortest bond (to La)", "isotope": "75As", "quadrupole_coupling_size_MHz": 1.18, "highest_NQR_line_MHz": 0.624}, "Se1": {"Vzz_1e21_V_per_m2": 1.22, "asymmetry": 0.87}, "Se2": {"Vzz_1e21_V_per_m2": 0.61, "asymmetry": 0.11}, "Se3": {"Vzz_1e21_V_per_m2": -0.74, "asymmetry": 0.06}}}, "ground_state": {"method": "r²SCAN+rVV10", "program": "dft", "energy_above_hull_meV_per_atom": 0, "magnetic_order": "none"}, "notes_on_the_results": {"notes": ["At As, a coarser mesh of k-points changes the gradient by 25%.", "By Löwdin's projections, As's p orbital along the axis of Vzz holds 1.30 electrons, and the two across it 1.30 each on average. These counts move charge from anions to cations, so they compare only between sites with like neighbours, and to about 0.03 electron. In our tests an imbalance of under 0.2 electron followed the gradient poorly.", "At La1, La2, Se1, Se2 and Se3, a coarser mesh of k-points may change the gradient by up to a quarter, or by 0.04 × 10²¹ V/m² where it is small.", "Where the asymmetry is near 1, Vzz's sign and axis say little."]}, "run_times": {"this_property": ["r²SCAN+rVV10 single point with electric field gradients, 2 runs (12 atoms): 23 s (288 k-points) and 38 s (576 k-points) on 16 vCPUs (AMD EPYC).", "r²SCAN+rVV10 single point (12 atoms, 288 k-points): 67 s on 16 vCPUs (AMD EPYC).", "Together these used 34 vCPU-minutes."]}}